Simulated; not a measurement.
{"formula": "Ca3Rh9Sn3Si2", "space_group": "P-62m", "property": "relaxed structure and formation energy", "method": {"name": "r²SCAN", "program": "dft", "known_error": "On alloys and other crystals with few anions or none in our tests, it missed measured formation enthalpies by 0.05 eV per atom and volumes by 1.5% on average. Its competing phases and elements may have used any of our builds. Put on one zero, their energies agreed within 0.13 meV per atom in nine of ten, but about one magnetic run in fifty ended in another state."}, "notes": ["A learned potential took the relaxation's first steps, and DFT finished it. No distortion of lower symmetry was looked for, except any that an order of spins or orbitals brings, so the crystal may be unstable against one.", "The values with spin–orbit coupling rest on a further run, with no atom moved. All the others leave it out.", "The hull is built from a list of measured and predicted phases of these elements, in the same method. Most of those were relaxed by a learned potential and then loosely by DFT, which in a few left the potential's cell as it was.", "In our tests the cohesive energies of 22 transition metals missed by 0.4 eV per atom on average, and a compound carries its elements' errors in proportion.", "The states at the Fermi level are averaged over about 0.1 eV.", "A label such as Rh1 counts that element's sites, in the structure's order.", "The formation energy is relative to fcc Ca, fcc Rh, grey Sn and diamond Si.", "Our list of phases has no other structure of this formula, so none was compared.", "r²SCAN puts grey tin, the reference for Sn, about 0.1 eV per atom too far below white tin, the metal (against the real difference in Mehl et al., arXiv:2010.07168). So a metal's formation energy can be about 0.1 eV too high for each Sn atom, as our fit to measured intermetallics also finds, with a wide scatter. That changes its energy above the hull only where elemental Sn is a competing phase."], "values": {"formation_energy_eV_per_atom": -0.734, "energy_above_hull_meV_per_atom": 0, "cohesive_energy_eV_per_atom": 5.11, "band_gap_eV": 0.0, "states_at_fermi_level_per_eV_per_atom": 0.36, "unenhanced_sommerfeld_coefficient_mJ_per_K2_per_mol_of_atoms": 0.85, "density_g_per_cm3": 8.44, "volume_Å3_per_atom": 16.88, "magnetic_order": "none", "formation_energy_with_spin_orbit_eV_per_atom": -0.731, "band_gap_with_spin_orbit_eV": 0.0, "states_at_fermi_level_with_spin_orbit_per_eV_per_atom": 0.36, "dimensions_of_bonding": 3, "is_polar": false, "nearest_neighbours_Å": {"Rh–Si": 2.37, "Rh–Sn": 2.68, "Ca–Rh": 2.94}, "neighbours": {"Ca": "10 Rh (2 at 2.94, 4 at 3.11 and 4 at 3.12 Å), 2 Si at 3.04 Å and 2 Ca at 3.32 Å", "Rh1": "4 Sn at 2.68 Å, 6 Rh (2 at 2.81, 2 at 3.07 and 2 at 3.32 Å) and 2 Ca at 2.94 Å", "Rh2": "2 Si at 2.37 Å (89° apart), 2 Sn at 2.76 Å, 3 Rh (2 at 2.93 and 1 at 3.07 Å) and 4 Ca (2 at 3.11 and 2 at 3.12 Å)", "Sn": "8 Rh (4 at 2.68 and 4 at 2.76 Å) [cube]", "Si": "6 Rh at 2.37 Å and 3 Ca at 3.04 Å"}, "shortest_distances_of_other_pairs_Å": {"Sn–Sn": 3.32, "Si–Si": 3.32, "Ca–Sn": 3.53, "Sn–Si": 3.89}, "lowest_mixture_of_other_formulas": [{"formula": "Ca2Rh5SnSi2", "space_group": "P4/mbm", "share_of_atoms": 0.42, "formation_energy_eV_per_atom": -0.859, "structure_is_from": "Alexandria"}, {"formula": "CaRh6Sn3Si", "space_group": "P-6m2", "share_of_atoms": 0.37, "formation_energy_eV_per_atom": -0.651, "structure_is_by_analogy": true}, {"formula": "CaRh2Sn", "space_group": "P6_3/mmc", "share_of_atoms": 0.135, "formation_energy_eV_per_atom": -0.599, "structure_is_by_analogy": true}, {"formula": "CaRh2", "space_group": "P6_3/mmc", "share_of_atoms": 0.076, "formation_energy_eV_per_atom": -0.448, "structure_is_by_analogy": true}], "energy_above_that_mixture_meV_per_atom": -18}, "structure": {"cell": {"a": 9.996, "c": 3.316}, "sites": [["Ca", "3f", 0.4053, 0, 0], ["Rh", "3g", 0.1621, 0, 0.5], ["Rh", "6k", 0.1875, 0.706, 0.5], ["Sn", "3f", 0.7613, 0, 0], ["Si", "2c", "1/3", "2/3", 0]], "relaxed_in": "r²SCAN", "before_relaxation": {"source": "a guess, made by putting other elements into another crystal's structure, and relaxing or resizing it with learned potentials", "space_group": "P-62m", "cell": {"a": 9.963, "c": 3.336}, "sites": [["Ca", "3f", 0.4054, 0, 0], ["Rh", "3g", 0.1616, 0, 0.5], ["Rh", "6k", 0.187, 0.7059, 0.5], ["Sn", "3f", 0.7614, 0, 0], ["Si", "2c", "1/3", "2/3", 0]]}}, "notes_on_the_results": {"notes": ["The relaxed crystal is itself among the listed phases, one built by analogy with a form of Ho₃Rh₉Sn₃Si₂.", "No lower state came from starting with parallel spins."]}, "run_times": {"relaxation_and_ground_state": ["The learned potential PET-MAD, first guess at the structure, which DFT may not use (17 atoms): 10 s on 4 vCPUs (Intel Xeon).", "r²SCAN single point, 5 runs (17 atoms): from 25 s (176 k-points, light settings) to 49 s (375 k-points) on 4 vCPUs (AMD EPYC), summing to 3.2 min.", "r²SCAN relaxation (17 atoms, 176 k-points, 5 steps): 19 s on 16 vCPUs (AMD EPYC).", "r²SCAN single point with band energies (17 atoms, 192 k-points, bands at 108 k-points): 30 s on 16 vCPUs (AMD EPYC).", "r²SCAN single point with density of states (17 atoms, 81 k-points, 648-point k-mesh for the density of states): 21 s on 16 vCPUs (AMD EPYC).", "r²SCAN+SOC single point with density of states (17 atoms, 81 k-points, 648-point k-mesh for the density of states): 56 s on 16 vCPUs (AMD EPYC).", "Together these used 47 vCPU-minutes."]}}